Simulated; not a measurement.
{"material": "amorphous SiO₂/largely crystalline HfO₂ with an oxide layer of 50% In and 50% Mo", "family": "dipole layers between amorphous silica and largely crystalline hafnia", "design": {"dopant": "Mo", "codopant": "In", "share": 50}, "added_cations_1e14_per_cm2": {"In": 3.63, "Mo": 3.63}, "method": "Learned potentials made this structure. NEP89 quenched the two films, and PET-MAD relaxed them, and then, with every mass set to 25 u, melted the middle of the stack at 5000 K, held it at 3200 K for 4.5 ps, cooled it to 1400 K in 9 ps and then to 100 K, and relaxed it. r²SCAN at 500 eV (PAW, Γ point, dipole correction) then relaxed it for up to 12 steps, towards 0.12 eV/Å. Atoms tagged 0 stayed where the potentials put them, and those tagged 2 moved as one body. The undoped stacks' and crystalline oxides' values were calculated beforehand in the DFT code, with the same PAW files. A threshold shift is the vacuum step of a blank, which is the same stack with a layer of HfO₂, less this stack's.", "check_against_measurements": "This method missed its check: for six elements, differences between mean shifts were 0.32 V off, where 0.25 was allowed and predicting no change gives 0.44. That supports a large change's direction, and not its size. The other quantities are unchecked. No measured shift was compared for In. No measured shift was compared for Mo.", "limits": "There is no silicon channel, gate metal or fixed charge, and the layer was put at the interface by hand. The potentials have no explicit long-range electrostatics. PET-MAD's energies favour large dipoles more than r²SCAN's do, so it probably exaggerates differences between layers. The slab's free faces can set its gap. The melt's height is fixed by an assumed volume for each oxide, which the added thickness mostly repeats.", "note": "This is one small glass. Its step scatters from glass to glass by 0.6 to 1.2 V, depending on the layer, so only the mean of many is a prediction. A state's shares are as the DFT code divides it among the atoms, and another division would give other shares.", "zero_of_the_shifts": "The blank only adds HfO₂ to HfO₂, which should shift nothing, yet its vacuum step lies 0.26 ± 0.05 V from that of the stack with no layer, for an unknown cause. So the zero of these shifts is unsure by about that much, and those from the blank were mostly more negative than the measured ones. This layer's mean shift is negative from the blank and positive from the stack with no layer, so the calculation doesn't show which way it moves a threshold.", "threshold_shift_of_all_cells_V": {"mean": -0.236, "standard_error": 0.079, "cells": 126, "mean_from_the_stack_with_no_layer": 0.022}, "r2SCAN": {"vacuum_step_hafnia_less_silica_eV": 1.17, "slab_gap_eV": 1.507, "highest_filled_state_shares": {"O": 0.95, "Si": 0.0, "Hf": 0.03, "Mo": 0.0, "In": 0.01}, "lowest_empty_state_shares": {"O": 0.43, "Si": 0.06, "Hf": 0.0, "Mo": 0.49, "In": 0.01}, "threshold_shift_V": -2.4, "largest_force_left_eV_per_angstrom": 1.144, "dopants": {"In": {"effective_coordination_number": 5.07, "oxygen_bond_angstrom": 2.146, "share_of_its_oxygens_on_Si": 0.26, "share_of_its_oxygens_on_Hf": 0.42}, "Mo": {"effective_coordination_number": 3.85, "oxygen_bond_angstrom": 1.779, "share_of_its_oxygens_on_Si": 0.13, "share_of_its_oxygens_on_Hf": 0.27}}, "Si_O_Si_bridges": 44, "oxygens_on_one_Si": 7, "O_O_bonds": 0}, "structure_from_the_learned_potentials": {"cell_angstrom": [10.5, 10.5, 30.0], "elements": "O Si O O Si Si O O O O O Si O Si O Si O O Si O O O O Si Si O Si O Si O Si O O O Si Si O O Si O O O Si O Si O Si Si Si O O O Si Si O O O Si O O O O O O O Si O O O O O O O O O Hf Hf O O O O O O O O Hf O O O O O O O Hf O O O O O O Hf Hf O O O O Hf O Hf Hf O O O Hf Hf O O O O Hf O O O Hf O Hf O O O Hf Hf Hf O Hf O Hf O Hf Hf Hf Hf O O Hf O O O O O O Mo In In O O In O O O O O Mo Mo In O O O O O Mo", "tags": "10000011001001100010110110111100101010111001000100110000111000100000101021221112222212211222121221111221111112211112122111212222222222111122111111111111111111111111111111", "positions_angstrom": [[8.36, 9.548, 9.697], [5.124, 1.172, 6.287], [5.323, 3.706, 8.625], [8.865, 1.651, 5.99], [7.66, 2.62, 6.509], [10.136, 1.412, 6.96], [0.08, 3.528, 12.841], [4.017, 0.408, 10.307], [8.237, 4.099, 6.257], [4.528, 6.225, 8.631], [10.077, 6.049, 12.322], [8.641, 9.618, 8.117], [7.549, 8.554, 5.266], [3.33, 1.773, 13.053], [3.096, 2.897, 11.936], [0.167, 6.698, 8.651], [8.772, 8.165, 7.415], [3.753, 8.69, 9.092], [2.977, 10.029, 9.464], [9.89, 0.076, 7.839], [0.103, 4.176, 10.349], [4.754, 1.046, 12.661], [0.75, 8.021, 7.855], [8.907, 6.516, 11.28], [1.06, 0.386, 11.46], [2.434, 0.303, 8.151], [7.246, 8.82, 10.641], [8.076, 7.877, 11.659], [3.378, 4.419, 11.515], [3.182, 4.317, 9.902], [5.025, 7.752, 8.676], [9.002, 6.321, 5.447], [6.128, 1.832, 10.382], [10.246, 2.674, 7.989], [10.171, 3.562, 14.438], [6.013, 2.256, 8.822], [4.657, 3.352, 16.508], [3.163, 4.462, 7.228], [0.143, 2.832, 9.548], [4.768, 4.988, 12.01], [6.356, 9.927, 11.414], [3.552, 1.296, 5.907], [1.809, 5.321, 6.926], [2.036, 0.791, 12.679], [9.44, 5.14, 6.475], [1.423, 5.681, 8.479], [2.34, 0.419, 6.541], [0.497, 4.787, 11.934], [8.935, 7.883, 5.807], [7.305, 10.165, 7.393], [1.705, 9.786, 10.472], [0.909, 3.966, 15.312], [4.047, 4.688, 8.62], [1.264, 8.144, 6.306], [5.156, 1.198, 7.925], [0.493, 4.634, 6.205], [6.228, 7.938, 9.74], [5.329, 0.661, 11.214], [0.575, 1.573, 10.374], [9.471, 5.82, 7.953], [0.996, 1.225, 6.136], [10.416, 8.448, 5.402], [7.856, 5.287, 11.245], [2.024, 6.709, 6.059], [6.22, 2.295, 5.797], [6.49, 9.203, 6.344], [7.465, 2.416, 8.113], [5.609, 8.139, 7.2], [9.934, 7.007, 10.05], [2.268, 9.375, 6.019], [2.03, 5.235, 11.967], [5.518, 10.246, 5.61], [4.447, 5.023, 24.684], [2.997, 8.546, 20.925], [6.931, 10.272, 22.917], [8.406, 3.272, 24.304], [9.381, 6.793, 20.577], [5.519, 6.723, 19.174], [9.814, 5.868, 16.519], [1.681, 3.269, 22.918], [4.449, 8.521, 24.681], [6.928, 3.273, 22.921], [9.654, 3.28, 22.716], [4.449, 1.522, 24.681], [1.487, 6.656, 14.804], [5.816, 5.023, 23.211], [4.406, 10.274, 22.724], [5.583, 3.294, 19.106], [2.069, 5.143, 17.261], [1.681, 6.769, 22.92], [2.007, 1.517, 24.731], [9.701, 1.524, 24.67], [5.591, 1.57, 21.062], [0.568, 5.019, 23.203], [0.278, 1.534, 21.051], [7.261, 8.523, 24.732], [2.006, 5.016, 24.733], [8.283, 1.427, 20.658], [8.06, 10.174, 18.632], [3.03, 1.415, 20.628], [1.583, 1.583, 19.186], [0.571, 8.518, 23.201], [4.403, 6.774, 22.726], [5.585, 4.988, 21.057], [5.957, 8.744, 17.29], [0.276, 6.682, 19.148], [6.832, 1.653, 19.281], [1.373, 8.001, 17.174], [6.738, 8.414, 19.318], [0.571, 1.518, 23.2], [7.262, 1.521, 24.731], [5.492, 0.02, 19.082], [8.278, 8.619, 20.73], [9.498, 10.27, 20.536], [4.206, 3.258, 20.585], [2.007, 8.52, 24.732], [3.02, 9.81, 18.808], [6.93, 6.772, 22.922], [1.684, 10.269, 22.915], [1.655, 5.002, 19.472], [5.563, 8.564, 21.011], [6.827, 1.685, 16.844], [9.7, 5.024, 24.677], [9.455, 3.259, 20.554], [9.701, 8.52, 24.672], [8.407, 6.77, 24.305], [4.401, 3.277, 22.726], [9.654, 6.773, 22.716], [7.259, 5.022, 24.734], [3.152, 3.268, 24.31], [8.408, 10.27, 24.302], [5.818, 1.521, 23.21], [9.657, 10.272, 22.716], [3.154, 10.268, 24.307], [0.293, 8.496, 21.043], [6.859, 5.033, 19.36], [0.446, 10.265, 19.126], [4.149, 6.754, 20.641], [3.153, 6.768, 24.31], [5.819, 8.522, 23.209], [4.158, 10.236, 20.625], [8.065, 3.321, 19.02], [0.308, 4.968, 21.07], [1.562, 8.406, 19.374], [2.769, 6.745, 19.188], [8.146, 7.671, 15.98], [2.224, 1.384, 17.289], [8.37, 10.135, 14.72], [6.864, 5.981, 14.376], [9.92, 1.907, 14.634], [1.049, 6.424, 16.417], [6.613, 4.685, 12.816], [7.641, 9.689, 16.638], [6.318, 2.939, 14.159], [7.99, 6.818, 19.035], [2.478, 3.161, 16.369], [4.927, 0.459, 15.561], [8.805, 4.374, 14.652], [8.291, 5.04, 20.821], [7.084, 5.215, 17.058], [3.056, 4.99, 20.958], [9.932, 0.182, 14.119], [8.007, 5.924, 15.777], [4.302, 10.071, 17.307], [0.348, 3.249, 19.073], [0.609, 9.88, 14.985], [3.433, 2.331, 14.533], [10.192, 10.448, 12.257], [2.841, 3.354, 19.053], [5.581, 2.179, 15.615]]}, "structure_after_r2SCAN": {"cell_angstrom": [10.5, 10.5, 30.0], "elements": "O Si O O Si Si O O O O O Si O Si O Si O O Si O O O O Si Si O Si O Si O Si O O O Si Si O O Si O O O Si O Si O Si Si Si O O O Si Si O O O Si O O O O O O O Si O O O O O O O O O Hf Hf O O O O O O O O Hf O O O O O O O Hf O O O O O O Hf Hf O O O O Hf O Hf Hf O O O Hf Hf O O O O Hf O O O Hf O Hf O O O Hf Hf Hf O Hf O Hf O Hf Hf Hf Hf O O Hf O O O O O O Mo In In O O In O O O O O Mo Mo In O O O O O Mo", "tags": "10000011001001100010110110111100101010111001000100110000111000100000101021221112222212211222121221111221111112211112122111212222222222111122111111111111111111111111111111", "positions_angstrom": [[8.348, 9.551, 9.687], [5.124, 1.172, 6.287], [5.323, 3.706, 8.625], [8.865, 1.651, 5.99], [7.66, 2.62, 6.509], [10.136, 1.412, 6.96], [0.177, 3.543, 12.842], [4.013, 0.412, 10.269], [8.237, 4.099, 6.257], [4.528, 6.225, 8.631], [10.146, 6.082, 12.289], [8.641, 9.618, 8.117], [7.549, 8.554, 5.266], [3.263, 1.731, 12.981], [3.109, 2.897, 11.898], [0.167, 6.698, 8.651], [8.772, 8.165, 7.415], [3.753, 8.69, 9.092], [2.963, 10.021, 9.466], [9.89, 0.076, 7.839], [0.16, 4.182, 10.349], [4.69, 0.989, 12.626], [0.75, 8.021, 7.855], [8.956, 6.528, 11.266], [0.973, 0.322, 11.43], [2.434, 0.303, 8.151], [7.247, 8.81, 10.638], [8.103, 7.88, 11.64], [3.436, 4.423, 11.507], [3.179, 4.308, 9.888], [5.025, 7.752, 8.676], [9.002, 6.321, 5.447], [6.128, 1.806, 10.368], [10.246, 2.674, 7.989], [9.913, 3.437, 14.321], [6.013, 2.256, 8.822], [4.574, 3.407, 16.283], [3.163, 4.462, 7.228], [0.144, 2.832, 9.562], [4.853, 4.976, 11.927], [6.349, 9.918, 11.393], [3.552, 1.296, 5.907], [1.809, 5.321, 6.926], [1.97, 0.774, 12.601], [9.44, 5.14, 6.475], [1.423, 5.681, 8.479], [2.34, 0.419, 6.541], [0.565, 4.803, 11.948], [8.935, 7.883, 5.807], [7.305, 10.165, 7.393], [1.676, 9.761, 10.431], [0.487, 3.402, 15.46], [4.047, 4.688, 8.62], [1.264, 8.144, 6.306], [5.156, 1.198, 7.925], [0.493, 4.634, 6.205], [6.236, 7.93, 9.726], [5.311, 0.642, 11.199], [0.496, 1.541, 10.368], [9.471, 5.82, 7.953], [0.996, 1.225, 6.136], [10.416, 8.448, 5.402], [7.934, 5.296, 11.171], [2.024, 6.709, 6.059], [6.22, 2.295, 5.797], [6.49, 9.203, 6.344], [7.465, 2.416, 8.113], [5.609, 8.139, 7.2], [9.958, 7.048, 10.034], [2.268, 9.375, 6.019], [2.096, 5.26, 11.952], [5.518, 10.246, 5.61], [4.516, 4.824, 24.334], [3.096, 8.326, 20.607], [7.0, 10.072, 22.566], [8.475, 3.073, 23.953], [9.43, 6.562, 20.202], [5.544, 6.436, 18.758], [9.813, 6.265, 15.885], [1.751, 3.069, 22.568], [4.518, 8.321, 24.331], [6.998, 3.074, 22.571], [9.723, 3.081, 22.366], [4.519, 1.322, 24.331], [1.737, 6.58, 14.626], [5.886, 4.824, 22.861], [4.476, 10.075, 22.374], [5.586, 3.161, 18.772], [1.918, 5.064, 16.916], [1.751, 6.569, 22.57], [2.076, 1.317, 24.381], [9.77, 1.325, 24.32], [5.663, 1.334, 20.729], [0.637, 4.82, 22.853], [0.326, 1.319, 20.721], [7.33, 8.324, 24.382], [2.075, 4.817, 24.383], [8.32, 1.199, 20.267], [7.57, 10.06, 18.138], [3.027, 1.328, 20.448], [1.584, 1.277, 18.99], [0.64, 8.319, 22.85], [4.472, 6.575, 22.375], [5.63, 4.813, 20.736], [5.299, 8.699, 17.131], [0.293, 6.512, 18.688], [6.796, 1.459, 18.905], [1.605, 8.075, 16.896], [6.771, 8.098, 18.779], [0.641, 1.319, 22.85], [7.331, 1.322, 24.381], [5.036, 0.44, 18.527], [8.316, 8.404, 20.199], [9.479, 10.058, 20.279], [4.223, 3.05, 20.229], [2.076, 8.321, 24.381], [2.76, 9.895, 18.772], [7.0, 6.572, 22.571], [1.753, 10.07, 22.564], [1.656, 4.803, 19.119], [5.639, 8.455, 20.461], [6.829, 1.794, 16.477], [9.769, 4.825, 24.327], [9.467, 3.033, 20.202], [9.771, 8.321, 24.322], [8.476, 6.571, 23.954], [4.471, 3.078, 22.376], [9.723, 6.574, 22.365], [7.329, 4.822, 24.384], [3.221, 3.068, 23.96], [8.477, 10.071, 23.951], [5.888, 1.322, 22.859], [9.726, 10.073, 22.365], [3.223, 10.069, 23.957], [0.322, 8.256, 20.724], [6.885, 4.786, 19.064], [0.279, 10.062, 18.791], [4.214, 6.555, 20.274], [3.223, 6.569, 23.96], [5.889, 8.323, 22.859], [4.22, 10.138, 20.275], [8.077, 3.111, 18.683], [0.35, 4.826, 20.693], [1.613, 8.239, 19.155], [2.775, 6.566, 18.868], [7.629, 7.726, 16.373], [2.176, 1.073, 16.938], [7.945, 9.904, 14.364], [6.969, 6.354, 14.119], [9.273, 1.866, 14.135], [1.115, 6.526, 16.188], [6.738, 4.742, 12.81], [6.785, 9.819, 16.211], [6.184, 3.023, 13.902], [8.041, 6.51, 18.667], [2.344, 3.008, 16.323], [4.98, 0.444, 15.345], [8.642, 4.428, 14.318], [8.345, 4.815, 20.51], [7.121, 4.987, 16.676], [3.102, 4.764, 20.546], [9.489, 0.1, 13.912], [7.929, 6.106, 15.635], [3.782, 10.168, 16.979], [0.37, 3.017, 18.755], [0.116, 9.982, 14.967], [3.334, 2.247, 14.47], [10.105, 10.291, 12.129], [2.821, 3.114, 18.595], [5.501, 2.264, 15.385]]}, "run_times": ["melt and quench of 2 cells with the learned potential PET-MAD, 64 runs (170 atoms): 1,964 to 9,350 s each on 4 vCPUs (AMD EPYC, Intel Xeon).", "r²SCAN relaxation, 128 runs (170 atoms): 116 to 1,309 s each on 16 vCPUs (AMD EPYC, Intel Xeon).", "HSE06 single point, 4 runs (170 atoms): 805 to 995 s each on 16 vCPUs (Intel Xeon)."]}